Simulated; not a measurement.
{"formula": "Mg4Au3Sn", "space_group": "R-3m", "property": "plasma frequency and Fermi velocity", "method": {"name": "r²SCAN", "program": "The DFT code and BoltzTraP2 26.3.1", "known_error": "In our tests on 28 metals, its plasma frequencies missed the measured ones by 13% in the median and were mostly too high, most of all in the magnets Fe and FeSn, at 1.7 and 2.6 times the measured."}, "notes": ["BoltzTraP2 interpolated the bands from 1030 irreducible k-points. The sums over the Fermi surface are at 300 K, without spin–orbit coupling. The plasma frequency is Drude's, unscreened. All electrons are taken to have one mean free path λ, which isn't calculated. Correlations that make electrons heavier are left out."], "structure": {"cell": {"a": 4.714, "c": 23.391}, "sites": [["Mg", "6c", 0, 0, 0.1178], ["Mg", "6c", 0, 0, 0.3697], ["Au", "3a", 0, 0, 0], ["Au", "6c", 0, 0, 0.2494], ["Sn", "3b", 0, 0, 0.5]], "relaxed_in": "r²SCAN", "starting_structure": "a calculated one from the Alexandria database"}, "values": {"plasma_frequency_eV": 7.64, "rms_fermi_velocity_1e5_m_per_s": 12.5, "resistivity_times_mean_free_path_1e-16_ohm_m2": 11.0, "lowest_plasma_frequency_eV": 7.47, "highest_plasma_frequency_eV": 7.96, "resistivity_times_mean_free_path_along_best_axis_1e-16_ohm_m2": 10.3, "resistivity_times_mean_free_path_along_worst_axis_1e-16_ohm_m2": 11.3}, "ground_state": {"method": "r²SCAN", "program": "dft", "energy_above_hull_meV_per_atom": 73, "magnetic_order": "none"}, "notes_on_the_results": {"notes": ["The plasma frequency is 7.47 eV in the ab plane and 7.96 along c, with a root mean square of 7.64. On their own k-mesh, these sums have 0.27 states per eV and atom at the Fermi level.", "The resistivity times λ is 11.3 × 10⁻¹⁶ Ω m² in the ab plane and 10.3 along c, with a harmonic mean of 11.0."]}, "run_times": {"this_property": ["r²SCAN single point with band energies, 2 runs (8 atoms, 338 k-points): 9 s (bands at 58 k-points) and 17 s (bands at 144 k-points) on 4 vCPUs (AMD EPYC).", "r²SCAN single point with band energies, 5 runs (8 atoms, 338 k-points): from 11 s (bands at 320 k-points) to 18 s (bands at 1,030 k-points) on 16 vCPUs (AMD EPYC), summing to 66 s.", "BoltzTraP2, band interpolation and Boltzmann transport, 4 runs (8 atoms, 7 bands): from 14 s (58 irreducible k-points) to 15 s (396 irreducible k-points) on 4 vCPUs (AMD EPYC), summing to 58 s.", "Together these used 23 vCPU-minutes."]}}